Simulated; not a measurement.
{"formula": "KPu2O7", "space_group": "Pm", "property": "Bader charges", "method": {"name": "r²SCAN+U (U = 1 eV on Pu), with Bader's analysis of the density", "program": "our DFT code", "known_error": "In our tests on over 100 crystals, our DFT code's and VASP's mean charges of an element differed by 0.01 e in the median, and by about 0.3 e at most, in perchlorates, where our DFT code's match a calculation with all the electrons."}, "notes": ["Sites are numbered by element in the order of the structure's list, and are given only where an element's atoms differ by 0.05 e or more.", "A Bader charge is not an oxidation state: in a salt it's usually smaller, and in an alloy it also counts how the atoms share the space.", "Our own script averages the atoms' charges, and gives any maximum of the density on a bond between two like atoms of a non-metal or metalloid to those atoms.", "The values leave out spin–orbit coupling.", "The remaining notes are on the crystal's structure and ground state.", "With spin–orbit coupling a gap in r²SCAN+U is usually too narrow, so it needn't be nearer the real one than the gap without.", "r²SCAN+U can choose the wrong magnetic order, or give one to a crystal that really has none.", "With a U, an order of the f orbitals can distort a crystal far more than it really does."], "caution": "The crystal's structure or ground state is in some doubt; see the notes after the results.", "values": {"mean_charges_e": {"K": 0.9, "Pu": 2.76, "O": -0.92}, "charges_of_unlike_sites_e": {"Pu1": 2.8, "Pu2": 2.72, "O1": -0.96, "O2": -1.05, "O3": -0.93, "O4": -1.04, "O5": -0.83, "O6": -0.86, "O7": -0.77}, "mean_basin_volumes_Å3": {"K": 20.5, "Pu": 14.4, "O": 16.9}}, "structure": {"cell": {"a": 6.344, "b": 4.169, "c": 7.014, "beta": 92.56}, "sites": [["K", "1a", 0, 0, 0], ["Pu", "1b", 0.2475, 0.5, 0.6228], ["Pu", "1b", 0.4826, 0.5, 0.1901], ["O", "1a", 0.241, 0, 0.6249], ["O", "1a", 0.4882, 0, 0.1991], ["O", "1b", 0.2096, 0.5, 0.2902], ["O", "1b", 0.323, 0.5, 0.9097], ["O", "1b", 0.5165, 0.5, 0.5489], ["O", "1b", 0.7434, 0.5, 0.0975], ["O", "1b", 0.9778, 0.5, 0.6775]], "relaxed_in": "r²SCAN+U (U = 1 eV on Pu)", "starting_structure": "a calculated one from the Alexandria database"}, "ground_state": {"method": "r²SCAN+U", "program": "our DFT code", "energy_above_hull_meV_per_atom": 186, "magnetic_order": "antiferromagnetic"}, "notes_on_the_results": {"notes": ["The basins leave out 10% of the cell, where the density is under 0.001 electrons per bohr³.", "The remaining notes are on the crystal's structure and ground state.", "The crystal's relaxation began in space group Cmmm with 10 atoms in the primitive cell, and didn't keep that symmetry.", "The ground state's moments on plutonium are the spins alone, without the orbital moments that spin–orbit coupling brings. The real moments on plutonium, and their order, may be quite different, or they may vanish."]}, "run_times": {"this_property": ["Our DFT code, r²SCAN+U single point with Bader charges (20 atoms, 108 k-points, spin-polarised): 1.8 min on 16 vCPUs (Intel Xeon)."]}}